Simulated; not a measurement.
{"material": "amorphous SiO₂/largely crystalline HfO₂ with an oxide layer of 75% Ta and 25% Ce", "family": "dipole layers between amorphous silica and largely crystalline hafnia", "design": {"dopant": "Ce", "codopant": "Ta", "share": 75}, "added_cations_1e14_per_cm2": {"Ce": 1.81, "Ta": 5.44}, "method": "Learned potentials made this structure. NEP89 quenched the two films, and PET-MAD relaxed them, and then, with every mass set to 25 u, melted the middle of the stack at 5000 K, held it at 3200 K for 4.5 ps, cooled it to 1400 K in 9 ps and then to 100 K, and relaxed it. r²SCAN at 500 eV (PAW, Γ point, dipole correction) then relaxed it for up to 12 steps, towards 0.12 eV/Å. Atoms tagged 0 stayed where the potentials put them, and those tagged 2 moved as one body. The undoped stacks' and crystalline oxides' values were calculated beforehand in the DFT code, with the same PAW files. A threshold shift is the vacuum step of a blank, which is the same stack with a layer of HfO₂, less this stack's.", "check_against_measurements": "This method missed its check: for six elements, differences between mean shifts were 0.32 V off, where 0.25 was allowed and predicting no change gives 0.44. That supports a large change's direction, and not its size. The other quantities are unchecked. No measured shift was compared for Ce.", "limits": "There is no silicon channel, gate metal or fixed charge, and the layer was put at the interface by hand. The potentials have no explicit long-range electrostatics. PET-MAD's energies favour large dipoles more than r²SCAN's do, so it probably exaggerates differences between layers. The slab's free faces can set its gap. The melt's height is fixed by an assumed volume for each oxide, which the added thickness mostly repeats.", "note": "This is one small glass. Its step scatters from glass to glass by 0.6 to 1.2 V, depending on the layer, so only the mean of many is a prediction. A state's shares are as the DFT code divides it among the atoms, and another division would give other shares.", "zero_of_the_shifts": "The blank only adds HfO₂ to HfO₂, which should shift nothing, yet its vacuum step lies 0.26 ± 0.05 V from that of the stack with no layer, for an unknown cause. So the zero of these shifts is unsure by about that much, and those from the blank were mostly more negative than the measured ones.", "threshold_shift_of_all_cells_V": {"mean": -0.377, "standard_error": 0.063, "cells": 125, "mean_from_the_stack_with_no_layer": -0.113}, "r2SCAN": {"vacuum_step_hafnia_less_silica_eV": -0.717, "slab_gap_eV": 0.691, "highest_filled_state_shares": {"O": 0.94, "Si": 0.0, "Hf": 0.06, "Ta": 0.0, "Ce": 0.0}, "lowest_empty_state_shares": {"O": 0.03, "Si": 0.0, "Hf": 0.0, "Ta": 0.0, "Ce": 0.97}, "threshold_shift_V": -0.784, "largest_force_left_eV_per_angstrom": 0.086, "dopants": {"Ce": {"effective_coordination_number": 5.59, "oxygen_bond_angstrom": 2.264, "share_of_its_oxygens_on_Si": 0.54, "share_of_its_oxygens_on_Hf": 0.54}, "Ta": {"effective_coordination_number": 4.78, "oxygen_bond_angstrom": 1.919, "share_of_its_oxygens_on_Si": 0.45, "share_of_its_oxygens_on_Hf": 0.45}}, "Si_O_Si_bridges": 39, "oxygens_on_one_Si": 19, "O_O_bonds": 0}, "structure_from_the_learned_potentials": {"cell_angstrom": [10.5, 10.5, 30.0], "elements": "O Si O O O O Si O O O Si O O O Si O O Si O Si O Si O O O Si O Si Si O Si Si O O O O Si O O O O O Si O O O O O Si Si Si Si O O O O O O O O Si O O Si Si Si O O Si O Si O O Hf O Hf Hf Hf Hf O Hf O Hf Hf O O Hf O Hf O Hf O Hf O O Hf O O O Hf O Hf O O O O O O O O O O Hf O O O O O O O O O O O Hf Hf Hf O Hf O O Hf O O O O Hf O Hf O Hf O O O O O Ta O O Ce O Ta O O O O Ta O O Ta O Ta Ta O O O O O O Ce O", "tags": "010100001001101001000101011101000010001111011110110101011011111010010011112211221221121212112222111112212221122121222111122212211112121112222121111111111111111111111111111", "positions_angstrom": [[2.121, 7.28, 5.364], [6.537, 8.347, 10.084], [10.264, 1.556, 8.099], [4.539, 2.65, 13.699], [2.691, 8.242, 7.854], [8.355, 8.876, 6.919], [4.831, 10.38, 6.248], [0.05, 10.174, 6.139], [6.215, 9.453, 13.763], [6.27, 8.581, 8.487], [0.687, 0.964, 6.876], [3.189, 0.86, 10.068], [1.642, 2.882, 9.87], [10.127, 7.461, 5.735], [0.548, 7.872, 11.418], [0.096, 8.623, 8.151], [5.405, 4.219, 6.514], [4.981, 5.726, 10.307], [1.073, 3.748, 7.704], [0.381, 2.865, 8.858], [3.674, 9.359, 5.67], [9.199, 3.969, 10.937], [3.021, 3.514, 5.841], [8.075, 7.922, 10.443], [0.8, 4.905, 5.38], [0.122, 6.186, 15.765], [3.474, 6.096, 10.78], [3.33, 1.377, 13.498], [0.868, 6.426, 5.948], [2.363, 5.155, 12.905], [1.425, 3.586, 6.129], [3.498, 0.993, 8.471], [4.831, 1.484, 5.774], [4.603, 10.494, 7.84], [5.988, 9.549, 11.028], [6.742, 6.724, 6.757], [9.913, 8.779, 6.689], [4.023, 2.496, 8.073], [8.709, 0.776, 13.197], [6.406, 1.269, 12.182], [1.566, 9.619, 16.568], [8.176, 5.231, 11.009], [6.857, 8.356, 7.001], [1.21, 7.405, 10.024], [1.882, 7.68, 12.36], [9.695, 3.787, 9.43], [5.412, 4.507, 11.336], [1.055, 6.288, 7.567], [3.027, 6.481, 12.306], [8.383, 6.752, 11.563], [1.317, 7.613, 8.457], [5.752, 10.311, 12.446], [0.813, 2.128, 5.726], [10.445, 9.315, 11.627], [2.126, 0.716, 7.618], [0.306, 2.194, 13.884], [0.638, 1.099, 11.262], [6.137, 9.443, 6.005], [8.408, 2.584, 11.215], [9.956, 6.805, 11.904], [2.612, 2.543, 16.111], [10.421, 4.108, 11.98], [4.134, 7.244, 13.236], [5.452, 5.758, 7.128], [7.824, 1.923, 12.547], [3.242, 7.932, 6.336], [4.287, 6.706, 6.521], [5.774, 7.061, 10.686], [4.372, 2.923, 6.53], [5.309, 5.519, 8.734], [2.052, 1.733, 10.901], [4.242, 0.184, 12.836], [9.197, 1.363, 17.162], [8.188, 7.823, 17.515], [2.629, 3.325, 22.615], [4.38, 4.74, 23.1], [6.511, 6.488, 20.418], [10.023, 2.918, 20.517], [4.379, 9.987, 23.114], [6.134, 5.852, 22.82], [9.719, 8.388, 20.477], [9.628, 3.322, 22.619], [0.879, 4.737, 23.1], [2.997, 8.0, 20.665], [3.795, 2.891, 17.221], [2.629, 0.6, 22.818], [8.272, 0.5, 19.163], [4.378, 8.613, 24.586], [6.255, 2.991, 20.502], [7.875, 3.364, 24.573], [6.029, 7.358, 14.074], [7.397, 9.741, 17.572], [9.63, 2.071, 24.202], [2.629, 8.574, 22.63], [4.376, 3.368, 24.571], [0.88, 9.985, 23.114], [1.912, 2.674, 19.965], [9.669, 9.429, 18.538], [4.093, 8.916, 15.8], [0.522, 5.648, 19.202], [3.155, 8.003, 18.61], [7.881, 4.737, 23.104], [0.879, 6.172, 24.631], [3.141, 1.301, 15.176], [4.38, 0.928, 24.631], [6.126, 3.327, 22.616], [6.127, 8.575, 22.631], [1.074, 9.946, 21.039], [7.359, 4.679, 20.847], [0.88, 0.927, 24.632], [0.882, 3.366, 24.571], [8.236, 9.93, 20.788], [2.63, 7.318, 24.21], [4.368, 1.975, 20.33], [7.885, 6.171, 24.634], [9.629, 0.594, 22.823], [6.132, 0.6, 22.82], [10.255, 1.21, 19.493], [8.107, 2.139, 20.572], [0.104, 9.435, 14.263], [6.626, 1.711, 18.663], [9.631, 5.85, 22.816], [9.628, 8.571, 22.629], [4.379, 6.173, 24.63], [0.44, 0.406, 17.718], [7.878, 9.985, 23.116], [6.13, 2.075, 24.201], [9.287, 7.025, 16.031], [2.631, 0.82, 20.591], [0.523, 4.649, 20.966], [2.513, 5.199, 18.951], [2.63, 2.076, 24.2], [5.405, 3.915, 18.78], [2.628, 5.852, 22.815], [6.067, 1.379, 15.834], [4.413, 4.457, 20.973], [5.986, 9.89, 16.14], [7.88, 0.926, 24.636], [9.631, 7.318, 24.21], [0.88, 8.613, 24.586], [6.131, 7.32, 24.211], [4.618, 7.033, 20.815], [7.875, 8.612, 24.587], [10.29, 4.921, 14.691], [3.951, 9.824, 20.914], [1.041, 7.281, 20.427], [3.5, 3.736, 19.505], [2.252, 3.724, 15.081], [7.505, 6.951, 12.894], [9.544, 3.386, 16.68], [1.219, 2.154, 16.885], [5.707, 3.917, 13.136], [1.989, 0.25, 13.348], [0.43, 5.278, 17.088], [2.637, 2.378, 12.299], [7.428, 3.207, 13.498], [0.054, 0.278, 12.949], [7.301, 3.708, 16.688], [6.695, 7.926, 15.849], [0.996, 3.914, 13.568], [2.299, 0.233, 18.677], [5.904, 2.65, 17.226], [3.269, 9.439, 17.53], [1.403, 6.991, 15.242], [6.793, 6.9, 18.519], [5.639, 5.304, 14.296], [9.71, 3.939, 18.848], [4.849, 10.384, 17.739], [8.106, 7.362, 21.0], [2.156, 8.804, 14.486], [9.536, 6.97, 18.862]]}, "structure_after_r2SCAN": {"cell_angstrom": [10.5, 10.5, 30.0], "elements": "O Si O O O O Si O O O Si O O O Si O O Si O Si O Si O O O Si O Si Si O Si Si O O O O Si O O O O O Si O O O O O Si Si Si Si O O O O O O O O Si O O Si Si Si O O Si O Si O O Hf O Hf Hf Hf Hf O Hf O Hf Hf O O Hf O Hf O Hf O Hf O O Hf O O O Hf O Hf O O O O O O O O O O Hf O O O O O O O O O O O Hf Hf Hf O Hf O O Hf O O O O Hf O Hf O Hf O O O O O Ta O O Ce O Ta O O O O Ta O O Ta O Ta Ta O O O O O O Ce O", "tags": "010100001001101001000101011101000010001111011110110101011011111010010011112211221221121212112222111112212221122121222111122212211112121112222121111111111111111111111111111", "positions_angstrom": [[2.121, 7.28, 5.364], [6.608, 8.184, 10.04], [10.264, 1.556, 8.099], [4.728, 2.427, 13.516], [2.691, 8.242, 7.854], [8.355, 8.876, 6.919], [4.831, 10.38, 6.248], [0.05, 10.174, 6.139], [6.389, 9.227, 13.769], [6.27, 8.581, 8.487], [0.687, 0.964, 6.876], [3.23, 0.781, 10.057], [1.601, 2.714, 9.902], [10.127, 7.461, 5.735], [0.586, 7.668, 11.464], [0.096, 8.623, 8.151], [5.405, 4.219, 6.514], [4.972, 5.66, 10.3], [1.073, 3.748, 7.704], [0.381, 2.865, 8.858], [3.674, 9.359, 5.67], [9.357, 3.745, 11.083], [3.021, 3.514, 5.841], [8.073, 7.491, 10.277], [0.8, 4.905, 5.38], [0.578, 5.844, 15.756], [3.439, 5.914, 10.759], [3.562, 1.108, 13.398], [0.868, 6.426, 5.948], [2.679, 4.857, 12.969], [1.425, 3.586, 6.129], [3.498, 0.993, 8.471], [4.831, 1.484, 5.774], [4.603, 10.494, 7.84], [6.353, 9.425, 11.025], [6.742, 6.724, 6.757], [9.913, 8.779, 6.689], [4.023, 2.496, 8.073], [8.905, 0.622, 13.441], [6.662, 1.056, 12.27], [2.079, 9.115, 16.545], [8.209, 4.884, 11.251], [6.857, 8.356, 7.001], [1.277, 7.446, 10.031], [1.872, 7.338, 12.43], [9.739, 3.767, 9.524], [5.489, 4.448, 11.288], [1.055, 6.288, 7.567], [3.109, 6.251, 12.322], [8.405, 6.479, 11.532], [1.317, 7.613, 8.457], [5.999, 10.101, 12.446], [0.813, 2.128, 5.726], [10.45, 9.058, 11.869], [2.126, 0.716, 7.618], [0.536, 1.918, 14.062], [0.725, 0.822, 11.356], [6.137, 9.443, 6.005], [8.711, 2.286, 11.333], [9.995, 6.539, 11.76], [3.076, 2.137, 16.088], [10.648, 3.858, 12.058], [4.21, 7.083, 13.191], [5.452, 5.758, 7.128], [8.046, 1.728, 12.68], [3.242, 7.932, 6.336], [4.287, 6.706, 6.521], [5.643, 7.063, 10.676], [4.372, 2.923, 6.53], [5.309, 5.519, 8.734], [2.055, 1.554, 10.909], [4.445, -0.041, 12.64], [9.74, 0.891, 17.088], [8.645, 7.399, 17.486], [3.167, 2.718, 22.545], [4.917, 4.132, 23.031], [7.029, 5.946, 20.39], [10.551, 2.369, 20.445], [4.917, 9.379, 23.044], [6.672, 5.244, 22.751], [10.215, 7.837, 20.416], [10.166, 2.714, 22.549], [1.417, 4.129, 23.031], [3.514, 7.424, 20.594], [4.283, 2.476, 17.164], [3.167, -0.008, 22.748], [8.768, -0.01, 19.109], [4.916, 8.005, 24.516], [6.764, 2.456, 20.432], [8.413, 2.757, 24.504], [6.118, 7.134, 14.136], [7.889, 9.336, 17.5], [10.168, 1.463, 24.133], [3.166, 7.966, 22.561], [4.914, 2.76, 24.502], [1.418, 9.378, 23.044], [2.414, 2.1, 19.918], [10.145, 8.913, 18.442], [4.555, 8.449, 15.69], [1.006, 5.136, 19.15], [3.684, 7.407, 18.532], [8.419, 4.13, 23.034], [1.417, 5.564, 24.562], [3.562, 0.936, 15.077], [4.918, 0.321, 24.561], [6.664, 2.72, 22.547], [6.665, 7.967, 22.561], [1.601, 9.388, 20.969], [7.878, 4.12, 20.76], [1.418, 0.32, 24.563], [1.42, 2.758, 24.502], [8.743, 9.368, 20.702], [3.168, 6.711, 24.14], [4.894, 1.414, 20.185], [8.423, 5.564, 24.565], [10.167, -0.013, 22.753], [6.669, -0.008, 22.751], [10.754, 0.653, 19.439], [8.62, 1.597, 20.503], [0.403, 9.276, 14.475], [7.176, 1.283, 18.534], [10.168, 5.242, 22.747], [10.165, 7.963, 22.56], [4.917, 5.565, 24.56], [0.94, -0.119, 17.685], [8.416, 9.377, 23.046], [6.668, 1.468, 24.132], [9.748, 6.685, 15.996], [3.179, 0.258, 20.548], [1.031, 4.092, 20.89], [2.985, 4.637, 18.91], [3.168, 1.468, 24.13], [5.922, 3.462, 18.723], [3.166, 5.244, 22.746], [6.468, 1.022, 15.795], [4.931, 3.863, 20.903], [6.461, 9.541, 16.111], [8.418, 0.318, 24.566], [10.169, 6.71, 24.14], [1.418, 8.005, 24.516], [6.669, 6.713, 24.142], [5.114, 6.451, 20.778], [8.413, 8.004, 24.518], [10.691, 4.619, 14.681], [4.478, 9.241, 20.838], [1.544, 6.734, 20.358], [3.99, 3.18, 19.43], [2.567, 3.316, 15.107], [7.512, 6.812, 12.819], [10.147, 2.888, 16.589], [1.744, 1.655, 16.908], [5.862, 3.762, 13.044], [2.214, -0.003, 13.307], [0.911, 4.885, 17.035], [2.701, 2.172, 12.314], [7.579, 3.076, 13.491], [0.227, 0.049, 13.121], [7.924, 3.295, 16.609], [7.11, 7.564, 15.784], [1.335, 3.582, 13.558], [2.803, -0.351, 18.64], [6.469, 2.321, 17.167], [3.778, 8.87, 17.493], [1.837, 6.674, 15.214], [7.27, 6.458, 18.504], [5.726, 5.087, 14.271], [10.273, 3.373, 18.74], [5.328, 9.854, 17.718], [8.638, 6.78, 20.974], [2.493, 8.55, 14.447], [10.012, 6.467, 18.8]]}, "run_times": ["melt and quench of 2 cells with the learned potential PET-MAD, 64 runs (171 atoms): 2,213 to 5,624 s each on 4 vCPUs (AMD EPYC, Intel Xeon).", "r²SCAN relaxation, 128 runs (171 atoms): 453 to 12,162 s each on 16 vCPUs (AMD EPYC, Intel Xeon).", "HSE06 single point, 4 runs (171 atoms): 829 to 1,451 s each on 16 vCPUs (Intel Xeon)."]}